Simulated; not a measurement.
{"formula": "CsGeBr3", "space_group": "R3m", "property": "an insulator's gap by self-consistent GW, the same whatever the starting functional", "method": {"name": "QSGW, starting from the crystal as relaxed in r²SCAN+rVV10", "program": "VASP 6.6.1; our DFT code", "as_run": ["QSGW, by VASP on top of our DFT code's G₀W₀, on the structure that r²SCAN+rVV10 relaxed in our DFT code, without spin–orbit coupling or phonons. Starting from HSE06, the levels and orbitals are iterated in both G and the screening."], "by_quantity": ["band gap, least direct gap: QSGW"], "in_general": "Quasiparticle self-consistent GW iterates the levels and orbitals until they reproduce themselves, so it doesn't depend on the starting functional. Its screening lacks the attraction between electrons and holes and is too weak, so its gaps were 0.55 eV wider than measured ones on average over 154 crystals (Großmann and colleagues, 2025). Spin–orbit coupling and phonons, which both narrow gaps, are left out. Our DFT code calculates the first step and VASP the further cycles. Our own scripts extrapolate the first step in plane waves and k-points, add the cycles' change, corrected for their coarse mesh, and interpolate onto denser bands."}, "notes": ["QSGW, by VASP on top of our DFT code's G₀W₀, on the structure that r²SCAN+rVV10 relaxed in our DFT code, without spin–orbit coupling or phonons. Starting from HSE06, the levels and orbitals are iterated in both G and the screening."], "values": {"band_gap_by_QSGW_in_eV": 2.7, "least_direct_gap_by_QSGW_in_eV": 2.7}, "structure": {"cell": {"a": 7.827, "c": 9.849}, "sites": [["Cs", "3a", 0, 0, 0], ["Ge", "3a", 0, 0, 0.4767], ["Br", "9b", 0.1606, 0.8394, 0.3423]], "relaxed_in": "r²SCAN+rVV10", "starting_structure": "a calculated one from the Materials Project"}, "notes_on_the_results": {"notes": ["Band gap by QSGW: 2.70 eV, direct, at the zone-boundary point k = (0, 0, 1.5). Here k is in the reciprocal axes of the conventional cell.", "Between the two edge states HSE06 gives a gap of 1.53 eV, one step of GW from it gives 2.36 and QSGW gives 2.70."], "on_the_method": {"caveats": ["The numerical error is about ±0.09 eV, its largest part from the first step's extrapolations."], "uncertainty_of_the_calculation": {"band gap": "0.09 eV"}}}, "run_times": {"this_calculation": ["Our DFT code, G₀W₀@HSE06 quasiparticle energies with their ground state (5 atoms, 32 k-points, 418 bands, 100 eV screening cutoff): 54 s on 4 vCPUs (AMD EPYC).", "Our DFT code, G₀W₀@HSE06 quasiparticle energies with their ground state (5 atoms, 80 k-points, 418 bands, 100 eV screening cutoff): 29 s on 16 vCPUs (AMD EPYC).", "Our DFT code, G₀W₀@HSE06 quasiparticle energies with their ground state (5 atoms, 6×6×6 k-mesh, 418 bands, 100 eV screening cutoff): 49 s on 60 vCPUs (AMD EPYC).", "Our DFT code, G₀W₀@r²SCAN quasiparticle energies with their ground state, 4 runs (5 atoms, 2 k-points): from 5 s (418 bands, 100 eV screening cutoff) to 54 s (1,695 bands, 260 eV screening cutoff) on 4 vCPUs (AMD EPYC), summing to 90 s.", "Our DFT code, r²SCAN+rVV10 single point with band energies, 2 runs (5 atoms, 54 k-points): 4 s (bands at 2 k-points) and 6 s (bands at 36 k-points) on 4 vCPUs (AMD EPYC)."]}}